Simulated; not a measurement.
{"material": "P-6m2 WC(10-10) on Fm-3m ScB₁₂(110)", "family": "joints between two conductors", "design": {"substrate": "ScB12", "film": "WC", "fit": 1}, "method": "One abrupt interface between two stoichiometric slabs in vacuum, at 0 K, with the film strained to the substrate. Indices are on the axes of each space group's standard setting. Each crystal was relaxed beforehand in r²SCAN+rVV10 in VASP. The learned potential PET-MAD ranked its faces and endings, and with D3 chose the arrangement, and but for magnetic metals and some other magnets set the film's thinning and inner displacements and each slab's far face, which DFT holds as they are. r²SCAN+rVV10 in our DFT code (PAW, 480 eV, dipole correction) relaxed up to 6 Å on each side of the interface, and the same atoms of each slab alone, for up to three pairs of endings. The values are those of the pair with the highest work of separation less the cost of its two cuts, which is the potential's less what the bare slabs gain in DFT.", "check_against_measurements": {"summary": "The works were compared with published values for 30 pairs. The 6 pairs of solid elements, whose values rest on estimated surface energies, were 0.27 J/m² off (root mean square), but the 24 of a metal on a carbide, nitride or boride, mostly measured as liquid drops and then raised by 28% (the median by which the solid metals' calculated surface energies exceed their liquids' measured surface tensions), were 1.3 J/m² too high on average, and their differences hardly beat predicting none (1.15 against 1.26 J/m²). The work functions of 41 faces, nearly all of elements, were 0.31 eV off, and 0.11 eV too low on average. Works between other compounds, and the distance, are unchecked. About a fifth of the library was added after this comparison: most of its magnets, ordered alloys and semimetals, every crystal of over 24 atoms, and those with Pr, Nd or a noble gas.", "properties": {"work of separation": {"bar": "missed, with an error in a change of 1.18 J/m², against a bar of 0.45 and 1.44 for predicting no change", "least_change_taken_as_resolved": "1.45 J/m²"}, "contact potential": {"bar": "missed, with an error in a change of 0.41 eV, against a bar of 0.30 and 0.82 for predicting no change", "least_change_taken_as_resolved": "0.45 eV"}}}, "warnings": ["Nothing tests how far the two crystals would react in time, or whether this interface could be grown. Other faces, endings or oxygen contents can give very different values."], "caution": "Some of these results are doubtful; see the notes after them.", "substrate": {"formula": "ScB12", "space_group": "Fm-3m", "lattice_lengths_A": [7.398, 7.398, 7.398], "face": "(110)", "cells_in_the_ending": 1, "outer_planes_before_relaxing": "B₅, B₅ at 0.9 Å, ScB₂ at 1.8 Å, B₅ at 2.6 Å", "on_the_relaxed_bare_face": "each element's outermost atom lies at a depth of 0.0 Å for B and 2.0 Å for Sc", "bare_work_function_eV": 4.77}, "film": {"formula": "WC", "space_group": "P-6m2", "lattice_lengths_A": [2.905, 2.905, 2.833], "face": "(10-10)", "cells_in_the_ending": 1, "outer_planes_before_relaxing": "C, W at 0.8 Å, C at 2.5 Å", "on_the_relaxed_bare_face": "each element's outermost atom lies at a depth of 0.0 Å for C and 0.6 Å for W", "note": "The lattice lengths are the unstrained crystal's, and the bare levels the strained film's.", "bare_work_function_eV": 5.34}, "fit": "9 cells of WC(10-10) on 2 of ScB₁₂(110), with [1-219] along [1-1-2], in 77.4 Å² and 194 atoms; the film is strained by +4.0% and +0.5% in the plane and −1.2% along its normal", "values": {"work_of_separation_J_per_m2": 4.35, "shortest_distance_across_A": 1.58, "contact_potential_eV": 0.57}, "standard_errors": {"work_of_separation_J_per_m2": 0.17, "contact_potential_eV": 0.38, "shortest_distance_across_A": 0.03}, "definitions": {"work_of_separation_J_per_m2": "The energy to part the interface into two relaxed slabs, with the film still strained.", "shortest_distance_across_A": "The shortest distance between an atom of the substrate and one of the film.", "contact_potential_eV": "The film's work function less the substrate's, on the bare faces that join.", "standard_errors": "Rough allowances for tied endings, a field in a slab, charge in r²SCAN's bands or a semimetal's gap on the k-mesh. They aren't statistical, and leave out the method's own error."}, "search": ["the learned potential PET-MAD, with D3's dispersion, relaxed 32 placings of 2 pairs of endings, and has a work of separation of 4.04 J/m² for this one", "ScB₁₂ ends, before relaxing and in one cell of its face, in B₅, B₅ at 0.9 Å, ScB₂ at 1.8 Å, B₅ at 2.6 Å", "WC ends, before relaxing and in one cell of its face, in C, W at 0.8 Å, C at 2.5 Å"], "other_endings": ["in the same DFT with ScB₁₂ ending in ScB₂, B₅ at 0.9 Å, B₅ at 1.7 Å, ScB₂ at 2.6 Å, which ranks 0.32 J/m² behind: contact potential +1.33 eV and work of separation 4.02 J/m², with a bare work function of 4.01 eV for ScB₁₂ and C–B nearest across (its joined cell's furthest atom, of Sc, moved 0.65 Å)", "another pair of endings ties with the first, in this ranking or in the potential's alone, so its values could have come first"], "bonding": "shortest distance across 1.58 Å (C–B, the film's atom first); contacts within 1.17 times their covalent radii and 0.7 Å of both atoms' shortest: C–B 12.9 per nm² at 1.58–1.80 Å", "structure": {"cell_A": [[5.231, 7.398, 0.0], [-5.231, 7.398, 0.0], [0.0, 0.0, 34.56]], "symbols": "Sc B B B B B B B B B B B B Sc B B B B B B B B B B B B Sc B B B B B B B B B B B B Sc B B B B B B B B B B B B Sc B B B B B B B B B B B B Sc B B B B B B B B B B B B Sc B B B B B B B B B B B B Sc B B B B B B B B B B B B W C W C W C W C W C W C W C W C W C W C W C W C W C W C W C W C W C W C W C W C W C W C W C W C W C W C W C W C W C W C W C W C W C W C W C W C W C W C W C W C W C W C W C W C W C", "substrate_atoms": 104, "positions_from_the_learned_potential_A": [[-5.05, 7.4, 6.62], [2.05, 3.7, 6.62], [-1.57, 11.1, 6.71], [-2.88, 7.4, 7.3], [-0.73, 9.66, 7.06], [0.92, 4.82, 7.18], [-0.73, 12.53, 7.06], [0.92, 2.59, 7.18], [-1.61, 8.41, 7.89], [1.84, 6.0, 8.07], [3.62, 6.39, 7.88], [-3.39, 8.8, 8.07], [-0.32, 3.7, 7.99], [2.58, 3.7, 9.12], [-0.73, 7.4, 8.98], [-4.24, 7.4, 8.94], [-0.13, 3.7, 9.71], [1.77, 6.07, 9.82], [-1.71, 8.66, 9.75], [-3.46, 8.73, 9.82], [3.52, 6.14, 9.74], [0.87, 4.9, 10.62], [-0.88, 9.82, 10.64], [0.88, 2.5, 10.61], [-0.89, 12.38, 10.64], [-2.64, 7.4, 10.64], [-5.17, 7.4, 11.34], [1.76, 3.67, 11.62], [-1.75, 11.14, 11.63], [-2.5, 7.31, 12.36], [-0.95, 9.79, 12.4], [0.91, 4.96, 12.45], [-0.87, 12.54, 12.36], [0.86, 2.32, 12.37], [-1.91, 8.68, 13.29], [1.87, 6.09, 13.4], [3.6, 6.45, 13.16], [-3.64, 8.39, 13.17], [0.05, 3.66, 13.27], [2.52, 3.63, 14.04], [-0.88, 7.38, 13.78], [-4.37, 7.28, 14.47], [0.05, 3.75, 14.95], [1.5, 6.66, 15.03], [-1.69, 8.3, 15.02], [-3.42, 8.7, 14.88], [3.19, 6.06, 14.86], [0.24, 6.02, 15.94], [-0.82, 9.42, 15.93], [0.89, 2.51, 15.79], [-0.99, 12.4, 15.88], [-3.02, 7.26, 15.78], [0.18, 7.4, 6.62], [2.05, 11.09, 6.62], [-1.57, 3.7, 6.71], [2.35, 7.4, 7.3], [-0.73, 2.27, 7.06], [0.92, 12.22, 7.18], [-0.73, 5.14, 7.06], [0.92, 9.99, 7.18], [3.62, 8.41, 7.89], [-3.39, 6.0, 8.07], [-1.61, 6.39, 7.88], [1.84, 8.8, 8.07], [-0.32, 11.1, 7.99], [2.58, 11.1, 9.12], [4.51, 7.4, 8.98], [1.0, 7.4, 8.94], [-0.13, 11.1, 9.71], [-3.46, 6.07, 9.82], [3.52, 8.66, 9.75], [1.77, 8.73, 9.82], [-1.71, 6.14, 9.74], [0.87, 12.29, 10.62], [-0.88, 2.42, 10.64], [0.88, 9.9, 10.61], [-0.89, 4.98, 10.64], [2.59, 7.4, 10.64], [0.0, 7.39, 11.34], [1.8, 11.12, 11.5], [-1.74, 3.67, 11.5], [2.4, 7.45, 12.36], [-0.86, 2.37, 12.37], [0.87, 12.25, 12.44], [-0.89, 4.91, 12.43], [0.87, 10.04, 12.47], [3.6, 8.47, 13.14], [-3.6, 6.19, 13.19], [-1.86, 5.97, 13.37], [1.84, 8.85, 13.24], [-0.3, 11.14, 13.28], [-2.46, 3.62, 13.92], [4.32, 7.39, 14.51], [0.86, 7.52, 13.71], [-0.34, 11.01, 15.05], [-3.24, 5.78, 14.86], [3.43, 8.86, 14.82], [1.64, 8.58, 14.96], [-1.52, 6.41, 15.12], [1.11, 11.75, 15.74], [-0.92, 2.61, 15.8], [0.89, 9.94, 15.75], [-1.02, 4.8, 15.95], [2.85, 7.58, 15.78], [0.83, 8.54, 27.94], [0.54, 6.48, 27.27], [1.7, 7.3, 25.56], [-0.33, 7.71, 24.72], [0.83, 8.54, 23.06], [0.54, 6.48, 22.24], [1.71, 7.31, 20.57], [-0.32, 7.73, 19.76], [0.83, 8.57, 18.04], [0.49, 6.5, 17.42], [2.57, 6.07, 27.94], [2.28, 4.02, 27.27], [-1.79, 12.24, 25.56], [1.41, 5.25, 24.72], [2.58, 6.07, 23.06], [2.29, 4.01, 22.24], [-1.78, 12.23, 20.58], [1.41, 5.25, 19.79], [2.57, 6.06, 18.13], [2.26, 4.01, 17.49], [-0.91, 11.0, 27.94], [-1.21, 8.95, 27.27], [-0.04, 9.77, 25.56], [-2.08, 10.18, 24.72], [-0.91, 11.0, 23.06], [-1.2, 8.95, 22.24], [-0.03, 9.77, 20.57], [-2.09, 10.19, 19.78], [-0.97, 11.03, 18.09], [-1.19, 9.03, 17.4], [-1.5, 6.89, 27.94], [-1.79, 4.84, 27.27], [-0.62, 5.66, 25.56], [-2.66, 6.07, 24.72], [-1.49, 6.89, 23.06], [-1.78, 4.83, 22.24], [-0.62, 5.65, 20.58], [-2.65, 6.07, 19.76], [-1.51, 6.92, 18.13], [-1.73, 4.82, 17.34], [0.25, 4.43, 27.94], [-0.04, 2.37, 27.27], [1.12, 3.19, 25.56], [-0.92, 3.6, 24.72], [0.25, 4.43, 23.06], [-0.04, 2.37, 22.24], [1.12, 3.18, 20.58], [-0.91, 3.58, 19.75], [0.25, 4.48, 18.1], [-0.04, 2.27, 17.18], [-3.24, 9.36, 27.94], [-3.53, 7.3, 27.27], [-2.37, 8.13, 25.56], [-4.4, 8.54, 24.72], [-3.24, 9.36, 23.06], [-3.53, 7.3, 22.24], [-2.36, 8.12, 20.58], [-4.4, 8.53, 19.74], [-3.26, 9.39, 18.08], [-3.48, 7.3, 17.3], [3.16, 10.18, 27.94], [2.86, 8.13, 27.27], [4.03, 8.95, 25.56], [1.99, 9.36, 24.72], [3.16, 10.18, 23.06], [2.87, 8.12, 22.24], [4.03, 8.94, 20.56], [2.0, 9.35, 19.73], [3.21, 10.15, 18.03], [2.9, 8.02, 17.32], [4.9, 7.72, 27.94], [-0.62, 13.06, 27.27], [0.54, 13.88, 25.56], [3.73, 6.89, 24.72], [4.9, 7.71, 23.06], [-0.62, 13.06, 22.24], [0.55, 13.88, 20.57], [3.75, 6.88, 19.76], [4.92, 7.65, 18.06], [-0.64, 13.01, 17.28], [1.41, 12.65, 27.94], [1.12, 10.59, 27.27], [2.28, 11.41, 25.56], [0.25, 11.82, 24.72], [1.41, 12.65, 23.06], [1.12, 10.59, 22.24], [2.29, 11.41, 20.56], [0.26, 11.82, 19.74], [1.43, 12.63, 18.03], [1.24, 10.69, 17.17]], "relaxed_positions_A": [[-5.05, 7.4, 6.62], [2.05, 3.7, 6.62], [-1.57, 11.1, 6.71], [-2.88, 7.4, 7.3], [-0.73, 9.66, 7.06], [0.92, 4.82, 7.18], [-0.73, 12.53, 7.06], [0.92, 2.59, 7.18], [-1.61, 8.41, 7.89], [1.84, 6.0, 8.07], [3.62, 6.39, 7.88], [-3.39, 8.8, 8.07], [-0.32, 3.7, 7.99], [2.58, 3.7, 9.12], [-0.73, 7.4, 8.98], [-4.24, 7.4, 8.94], [-0.13, 3.7, 9.71], [1.77, 6.07, 9.82], [-1.71, 8.66, 9.75], [-3.46, 8.73, 9.82], [3.52, 6.14, 9.74], [0.87, 4.9, 10.62], [-0.88, 9.82, 10.64], [0.88, 2.5, 10.61], [-0.89, 12.38, 10.64], [-2.64, 7.4, 10.64], [-5.17, 7.48, 11.37], [1.82, 3.68, 11.59], [-1.71, 11.12, 11.66], [-2.68, 7.31, 12.35], [-0.89, 9.73, 12.37], [0.97, 4.94, 12.46], [-0.82, 12.55, 12.35], [0.91, 2.42, 12.41], [-1.8, 8.57, 13.22], [1.92, 6.08, 13.41], [3.64, 6.47, 13.16], [-3.57, 8.55, 13.24], [0.01, 3.71, 13.29], [2.5, 3.59, 14.1], [-0.8, 7.38, 13.95], [-4.37, 7.29, 14.47], [0.05, 3.84, 14.99], [1.58, 6.56, 15.08], [-1.74, 8.33, 15.04], [-3.49, 8.7, 14.98], [3.28, 6.07, 14.88], [0.32, 5.86, 15.96], [-0.89, 9.47, 15.92], [0.85, 2.56, 15.84], [-0.87, 12.44, 15.86], [-3.08, 7.26, 15.81], [0.18, 7.4, 6.62], [2.05, 11.09, 6.62], [-1.57, 3.7, 6.71], [2.35, 7.4, 7.3], [-0.73, 2.27, 7.06], [0.92, 12.22, 7.18], [-0.73, 5.14, 7.06], [0.92, 9.99, 7.18], [3.62, 8.41, 7.89], [-3.39, 6.0, 8.07], [-1.61, 6.39, 7.88], [1.84, 8.8, 8.07], [-0.32, 11.1, 7.99], [2.58, 11.1, 9.12], [4.51, 7.4, 8.98], [1.0, 7.4, 8.94], [-0.13, 11.1, 9.71], [-3.46, 6.07, 9.82], [3.52, 8.66, 9.75], [1.77, 8.73, 9.82], [-1.71, 6.14, 9.74], [0.87, 12.29, 10.62], [-0.88, 2.42, 10.64], [0.88, 9.9, 10.61], [-0.89, 4.98, 10.64], [2.59, 7.4, 10.64], [-0.07, 7.3, 11.43], [1.83, 11.11, 11.49], [-1.71, 3.68, 11.52], [2.42, 7.47, 12.37], [-0.81, 2.36, 12.37], [0.9, 12.16, 12.47], [-0.83, 4.98, 12.4], [0.93, 10.09, 12.51], [3.64, 8.47, 13.15], [-3.55, 6.05, 13.24], [-1.77, 6.07, 13.28], [1.88, 8.87, 13.3], [-0.35, 11.11, 13.28], [-2.42, 3.71, 13.95], [4.35, 7.43, 14.51], [0.92, 7.51, 13.81], [-0.4, 10.97, 15.06], [-3.4, 5.77, 14.96], [3.42, 8.9, 14.83], [1.66, 8.59, 15.02], [-1.62, 6.33, 15.11], [1.03, 11.72, 15.72], [-0.97, 2.72, 15.83], [0.88, 9.94, 15.76], [-1.09, 4.81, 15.99], [2.9, 7.6, 15.8], [0.81, 8.55, 27.92], [0.52, 6.49, 27.25], [1.68, 7.31, 25.54], [-0.35, 7.72, 24.7], [0.81, 8.54, 23.04], [0.52, 6.49, 22.22], [1.69, 7.32, 20.55], [-0.33, 7.74, 19.73], [0.81, 8.58, 18.04], [0.46, 6.49, 17.42], [2.56, 6.08, 27.92], [2.26, 4.02, 27.25], [-1.8, 12.24, 25.54], [1.39, 5.25, 24.7], [2.56, 6.08, 23.04], [2.27, 4.02, 22.22], [-1.8, 12.24, 20.56], [1.4, 5.26, 19.77], [2.54, 6.07, 18.1], [2.19, 3.98, 17.45], [-0.93, 11.01, 27.92], [-1.22, 8.96, 27.25], [-0.06, 9.78, 25.54], [-2.1, 10.19, 24.7], [-0.93, 11.01, 23.04], [-1.22, 8.95, 22.22], [-0.05, 9.77, 20.55], [-2.11, 10.19, 19.75], [-0.99, 11.04, 18.1], [-1.18, 9.05, 17.41], [-1.51, 6.9, 27.92], [-1.81, 4.85, 27.25], [-0.64, 5.67, 25.54], [-2.68, 6.08, 24.7], [-1.51, 6.9, 23.04], [-1.8, 4.84, 22.22], [-0.64, 5.66, 20.57], [-2.67, 6.08, 19.75], [-1.53, 6.93, 18.13], [-1.76, 4.86, 17.41], [0.23, 4.44, 27.92], [-0.06, 2.38, 27.25], [1.1, 3.2, 25.54], [-0.93, 3.61, 24.7], [0.23, 4.43, 23.04], [-0.06, 2.38, 22.22], [1.11, 3.19, 20.56], [-0.93, 3.59, 19.75], [0.21, 4.49, 18.14], [-0.09, 2.32, 17.21], [-3.26, 9.37, 27.92], [-3.55, 7.31, 27.25], [-2.38, 8.13, 25.54], [-4.42, 8.54, 24.7], [-3.26, 9.37, 23.04], [-3.55, 7.31, 22.22], [-2.39, 8.13, 20.56], [-4.42, 8.54, 19.72], [-3.27, 9.4, 18.08], [-3.48, 7.31, 17.35], [3.14, 10.19, 27.92], [2.84, 8.13, 27.25], [4.01, 8.96, 25.54], [1.97, 9.36, 24.7], [3.14, 10.19, 23.04], [2.85, 8.13, 22.22], [4.01, 8.95, 20.54], [1.98, 9.36, 19.7], [3.18, 10.17, 18.05], [2.89, 8.02, 17.35], [4.88, 7.72, 27.92], [-0.64, 13.07, 27.25], [0.52, 13.89, 25.54], [3.72, 6.9, 24.7], [4.88, 7.72, 23.04], [-0.64, 13.06, 22.22], [0.52, 13.88, 20.55], [3.72, 6.89, 19.73], [4.89, 7.68, 18.06], [-0.65, 13.01, 17.32], [1.39, 12.66, 27.92], [1.1, 10.6, 27.25], [2.27, 11.42, 25.54], [0.23, 11.83, 24.7], [1.39, 12.65, 23.04], [1.1, 10.6, 22.22], [2.27, 11.42, 20.54], [0.24, 11.83, 19.72], [1.41, 12.65, 18.06], [1.19, 10.7, 17.19]], "largest_force_eV_per_A": 0.071}, "notes_on_the_results": {"warnings": ["ScB₁₂ has few states at its Fermi level, which its faces, strain or doping can therefore move, and it's calculated without spin–orbit coupling."]}, "run_times": ["structure search with the learned potential PET-MAD and D3 (194 atoms): 605 s on 16 vCPUs (AMD EPYC).", "r²SCAN+rVV10 relaxation of a slab in our DFT code, 5 runs (90 to 194 atoms): 62 to 646 s each on 16 vCPUs (AMD EPYC, Intel Xeon).", "r²SCAN+rVV10 single point of a slab in our DFT code, 3 runs (90 to 194 atoms): 158 to 462 s each on 60 vCPUs (AMD EPYC, Intel Xeon).", "r²SCAN+rVV10 single point of a slab in our DFT code, 2 runs (104 atoms): 130 to 181 s each on 16 vCPUs (AMD EPYC)."]}